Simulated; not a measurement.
{"formula": "Tl2NdBiS4", "space_group": "P2/m", "property": "effective masses", "method": {"name": "r²SCAN+rVV10 without spin–orbit coupling or phonons, as the bare bands' conductivity masses, averaged over each edge's carriers at 300 K", "program": "Our DFT code and BoltzTraP2 26.3.1 (and our DFT code for the ground state's spin–orbit coupling)", "known_error": "We have no test with 4f electrons in the core, and in our tests on two lead chalcogenides, of whose gaps spin–orbit coupling takes much, masses without it were about four times the measured ones or more."}, "notes": ["A carrier's mass is the harmonic mean over directions.", "The distance to the next band is the least at one k-point, among the states within 0.1 eV of the edge.", "Real 4f levels, which are left out, can lie within the gap, and then take the place of a band edge.", "Coordinates of k are in the reciprocal axes of the conventional cell.", "The remaining notes are on the crystal's structure and ground state.", "Nd is calculated as trivalent, with its 4f electrons held in the core, so their moment and levels are left out. Its PAW file is pslibrary's, regenerated with an added f projector that was set by agreement with VASP.", "The ground state's two gaps alone don't show whether spin–orbit coupling has inverted the bands.", "Without spin–orbit coupling, the gap in r²SCAN+rVV10 of a compound of Pb, Bi or Po can be far wider than the real one, as it is in PbTe and Bi₂Te₃.", "With spin–orbit coupling a gap in r²SCAN+rVV10 is usually too narrow, unless the bands are inverted, so it needn't be nearer the real one than the gap without."], "caution": "Some of these results are doubtful; see the notes after them.", "structure": {"cell": {"a": 7.15, "b": 4.119, "c": 7.768, "beta": 107.84}, "sites": [["Tl", "1a", 0, 0, 0], ["Tl", "1e", 0.5, 0.5, 0], ["Nd", "1f", 0, 0.5, 0.5], ["Bi", "1g", 0.5, 0, 0.5], ["S", "2m", 0.237, 0, 0.7087], ["S", "2n", 0.2635, 0.5, 0.2898]], "relaxed_in": "r²SCAN+rVV10", "starting_structure": "a calculated one from the Alexandria database"}, "values": {"electron_mass_mₑ": 0.26, "electron_masses_by_direction_mₑ": {"at 2° from [101]": 0.19, "along b": 0.21, "at 7° from [10−1]": 0.81}, "electron_density_of_states_mass_mₑ": 0.36, "effective_density_of_conduction_states_at_300_K_per_cm3": 5.5e+18, "conduction_bottom_at": "zone-boundary point k = (0.5, 0.5, −0.5)", "distance_to_the_next_conduction_band_eV": 0.35, "hole_mass_mₑ": 0.43, "hole_masses_by_direction_mₑ": {"at 6° from the normal to the ab plane": 0.3, "along b": 0.53, "at 6° from a": 0.55}, "hole_density_of_states_mass_mₑ": 0.42, "effective_density_of_valence_states_at_300_K_per_cm3": 6.9e+18, "valence_top_at": "zone-boundary point k = (0, 0, 0.5)", "distance_to_the_next_valence_band_eV": 1.06}, "ground_state": {"method": "r²SCAN+rVV10", "program": "Our DFT code, and our DFT code for spin–orbit coupling", "energy_above_hull_meV_per_atom": 2, "magnetic_order_without_4f_moments": "none"}, "notes_on_the_results": {"notes": ["Spin–orbit coupling, which is left out, takes much of r²SCAN+rVV10's gap, so the real masses may be far from these, and even several times lighter.", "Spin–orbit coupling, which is left out, may take much of so narrow a gap or invert it, which would make these masses false.", "The remaining notes are on the crystal's structure and ground state.", "The earlier builds can't add it with PAW files that hold 4f electrons in the core. The two runs' gaps are 0.49 eV with the coupling and 1.04 eV without it. The gap with the coupling is given as it stands, so its difference from the ground state's own gap includes the change of PAW data."]}, "run_times": {"this_property": ["Our DFT code, r²SCAN+rVV10 single point with band energies, 5 runs (8 atoms, 48 k-points): from 7 s (bands at 258 k-points) to 11 s (bands at 320 k-points) on 16 vCPUs (Intel Xeon), summing to 47 s.", "BoltzTraP2, band interpolation and Boltzmann transport (8 atoms, 3 bands, 565 irreducible k-points): 5 s on 4 vCPUs (AMD EPYC).", "Together these used 13 vCPU-minutes."]}}